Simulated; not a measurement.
{"material": "amorphous SiO₂/largely crystalline HfO₂ with an oxide layer of 75% Ga and 25% Ge", "family": "dipole layers between amorphous silica and largely crystalline hafnia", "design": {"dopant": "Ge", "codopant": "Ga", "share": 75}, "added_cations_1e14_per_cm2": {"Ga": 5.44, "Ge": 1.81}, "method": "Learned potentials made this structure. NEP89 quenched the two films, and PET-MAD relaxed them, and then, with every mass set to 25 u, melted the middle of the stack at 5000 K, held it at 3200 K for 4.5 ps, cooled it to 1400 K in 9 ps and then to 100 K, and relaxed it. r²SCAN at 500 eV (PAW, Γ point, dipole correction) then relaxed it for up to 12 steps, towards 0.12 eV/Å. Atoms tagged 0 stayed where the potentials put them, and those tagged 2 moved as one body. The undoped stacks' and crystalline oxides' values were calculated beforehand in the DFT code, with the same PAW files. A threshold shift is the vacuum step of a blank, which is the same stack with a layer of HfO₂, less this stack's.", "check_against_measurements": "This method missed its check: for six elements, differences between mean shifts were 0.32 V off, where 0.25 was allowed and predicting no change gives 0.44. That supports a large change's direction, and not its size. The other quantities are unchecked. No measured shift was compared for Ga. No measured shift was compared for Ge.", "limits": "There is no silicon channel, gate metal or fixed charge, and the layer was put at the interface by hand. The potentials have no explicit long-range electrostatics. PET-MAD's energies favour large dipoles more than r²SCAN's do, so it probably exaggerates differences between layers. The slab's free faces can set its gap. The melt's height is fixed by an assumed volume for each oxide, which the added thickness mostly repeats.", "note": "This is one small glass. Its step scatters from glass to glass by 0.6 to 1.2 V, depending on the layer, so only the mean of many is a prediction. A state's shares are as the DFT code divides it among the atoms, and another division would give other shares.", "zero_of_the_shifts": "The blank only adds HfO₂ to HfO₂, which should shift nothing, yet its vacuum step lies 0.26 ± 0.05 V from that of the stack with no layer, for an unknown cause. So the zero of these shifts is unsure by about that much, and those from the blank were mostly more negative than the measured ones.", "threshold_shift_of_all_cells_V": {"mean": 0.175, "standard_error": 0.072, "cells": 128, "mean_from_the_stack_with_no_layer": 0.44}, "r2SCAN": {"vacuum_step_hafnia_less_silica_eV": -1.678, "slab_gap_eV": 4.055, "highest_filled_state_shares": {"Si": 0.0, "O": 0.94, "Hf": 0.05, "Ga": 0.0, "Ge": 0.0}, "lowest_empty_state_shares": {"Si": 0.04, "O": 0.59, "Hf": 0.14, "Ga": 0.17, "Ge": 0.07}, "threshold_shift_V": 0.077, "largest_force_left_eV_per_angstrom": 0.055, "dopants": {"Ga": {"effective_coordination_number": 4.12, "oxygen_bond_angstrom": 1.879, "share_of_its_oxygens_on_Si": 0.37, "share_of_its_oxygens_on_Hf": 0.68}, "Ge": {"effective_coordination_number": 4.29, "oxygen_bond_angstrom": 1.793, "share_of_its_oxygens_on_Si": 0.33, "share_of_its_oxygens_on_Hf": 0.67}}, "Si_O_Si_bridges": 43, "oxygens_on_one_Si": 10, "O_O_bonds": 0}, "structure_from_the_learned_potentials": {"cell_angstrom": [10.5, 10.5, 28.0], "elements": "Si Si Si Si O Si O O O O O O O O Si O Si O O O O Si Si O Si O Si Si O Si O Si O O Si O O Si Si O Si O O O Si O Si O O O O O O O O Si O O O Si O O O O O O Si O O O Si O O O O Hf Hf Hf O O Hf O Hf O Hf O O Hf O O Hf Hf O O Hf Hf O O Hf Hf O O O O Hf O O Hf O Hf O O Hf O O O O O O O Hf O O O O Hf Hf O O O O O Hf Hf O O O O O O O O Hf Hf O O O Ga Ga Ge O O Ge O Ga O O Ga O Ga O Ga O O O", "tags": "101101010100101010011001100100000010100100011100110111110010110101011110122222222111122111122121111111221112212121212212111211212211122212122222111111111111111111111", "positions_angstrom": [[5.434, 1.09, 10.694], [0.029, 0.477, 6.032], [2.754, 0.888, 12.346], [1.899, 0.359, 9.64], [0.359, 4.674, 5.393], [8.722, 3.226, 11.442], [9.82, 3.483, 7.415], [7.398, 4.107, 11.948], [0.684, 6.24, 7.603], [6.77, 0.617, 11.46], [0.181, 1.954, 5.381], [3.672, 9.9, 7.684], [9.919, 7.541, 9.947], [10.15, 7.222, 5.404], [4.551, 3.804, 9.353], [7.643, 7.976, 5.482], [10.32, 6.219, 9.02], [6.54, 6.491, 7.28], [8.519, 3.264, 5.112], [3.027, 9.691, 9.994], [0.422, 7.914, 12.37], [5.299, 6.483, 8.292], [2.772, 0.63, 7.083], [2.57, 2.12, 13.307], [8.296, 0.221, 11.096], [7.267, 3.893, 7.334], [9.726, 9.904, 8.553], [2.179, 4.976, 10.895], [4.418, 3.445, 7.783], [9.18, 8.419, 5.908], [9.658, 9.838, 5.233], [4.358, 3.107, 6.213], [4.987, 6.878, 5.201], [2.139, 1.494, 8.311], [0.488, 4.386, 13.48], [1.559, 10.446, 6.241], [5.047, 7.954, 9.005], [0.732, 6.16, 5.973], [6.57, 6.749, 5.692], [5.402, 0.053, 9.446], [3.713, 6.039, 5.864], [9.44, 8.628, 7.528], [3.912, 6.239, 7.468], [5.388, 2.619, 10.114], [4.336, 9.412, 9.06], [3.198, 6.676, 13.704], [8.556, 4.02, 8.289], [9.779, 0.637, 7.477], [4.25, 0.862, 11.746], [10.416, 5.774, 14.125], [2.232, 6.563, 5.471], [8.995, 1.612, 11.567], [5.383, 5.241, 9.362], [8.846, 9.358, 11.801], [8.63, 3.366, 9.791], [9.551, 7.891, 11.527], [7.074, 5.351, 5.041], [8.817, 5.601, 8.612], [9.83, 3.742, 12.521], [9.993, 3.36, 5.804], [0.86, 5.409, 10.021], [1.717, 1.067, 11.081], [3.708, 4.437, 5.516], [0.626, 9.924, 9.32], [3.584, 1.677, 6.124], [1.674, 4.554, 12.384], [7.146, 3.866, 5.71], [3.062, 3.889, 10.03], [3.365, 6.036, 11.259], [8.509, 10.33, 9.526], [4.203, 5.968, 12.665], [5.812, 2.971, 5.479], [0.664, 0.726, 19.186], [0.754, 6.634, 22.906], [7.758, 6.634, 22.899], [4.257, 0.015, 21.428], [6.006, 2.68, 22.529], [7.757, 0.017, 21.43], [6.007, 4.15, 21.136], [9.509, 6.679, 20.943], [9.506, 2.679, 22.535], [9.614, 3.002, 17.365], [0.948, 9.546, 16.906], [7.576, 7.994, 18.974], [6.196, 7.573, 15.894], [6.008, 6.678, 20.943], [9.507, 4.151, 21.145], [6.388, 1.252, 15.51], [9.397, 5.596, 16.777], [4.235, 5.575, 19.254], [6.256, 9.609, 18.433], [7.757, 5.265, 21.426], [7.753, 3.827, 22.956], [1.956, 3.026, 17.732], [0.757, 5.267, 21.431], [6.062, 6.348, 18.819], [6.014, 1.097, 17.46], [0.336, 5.339, 19.021], [7.82, 4.165, 17.392], [2.616, 1.205, 18.766], [4.756, 5.85, 16.0], [5.836, 4.087, 18.006], [2.503, 1.431, 20.946], [2.506, 9.403, 21.145], [9.372, 6.864, 18.823], [8.511, 6.735, 12.014], [10.399, 9.604, 14.958], [0.755, 0.017, 21.432], [6.008, 1.427, 20.946], [3.728, 4.336, 17.678], [2.503, 6.682, 20.948], [3.948, 3.247, 15.867], [4.257, 5.266, 21.427], [0.046, 8.123, 17.923], [4.258, 6.632, 22.901], [4.844, 0.67, 14.611], [9.506, 9.402, 21.14], [4.258, 3.825, 22.954], [4.586, 0.23, 19.323], [6.008, 9.4, 21.139], [5.853, 2.208, 19.08], [6.892, 9.53, 16.474], [7.873, 5.365, 19.269], [0.756, 1.385, 22.906], [2.54, 9.906, 17.968], [9.313, 1.386, 18.675], [2.506, 2.679, 22.532], [8.278, 8.005, 15.255], [7.755, 9.076, 22.956], [0.754, 9.077, 22.957], [5.682, 6.665, 12.298], [4.478, 8.438, 15.295], [0.632, 4.473, 17.22], [2.505, 7.93, 22.533], [4.257, 9.074, 22.955], [0.757, 3.827, 22.959], [7.264, 5.818, 14.36], [7.757, 1.384, 22.905], [2.288, 5.609, 16.767], [4.256, 1.383, 22.9], [2.507, 4.152, 21.142], [9.506, 1.43, 20.949], [6.007, 7.928, 22.529], [9.506, 7.928, 22.529], [4.749, 4.54, 13.28], [6.789, 3.302, 15.628], [7.991, 0.518, 14.645], [8.976, 6.291, 15.045], [1.095, 8.772, 13.769], [8.719, 9.753, 15.577], [2.498, 9.973, 13.255], [0.976, 3.628, 14.907], [7.166, 5.751, 12.556], [3.964, 2.785, 19.045], [2.437, 2.397, 15.071], [2.261, 0.701, 15.841], [7.791, 2.784, 18.949], [5.272, 4.31, 14.997], [1.927, 8.339, 15.459], [3.163, 6.865, 15.509], [7.728, 0.21, 19.329], [3.488, 9.995, 14.964], [5.286, 7.927, 17.804], [7.046, 6.122, 17.01], [9.476, 0.037, 17.085]]}, "structure_after_r2SCAN": {"cell_angstrom": [10.5, 10.5, 28.0], "elements": "Si Si Si Si O Si O O O O O O O O Si O Si O O O O Si Si O Si O Si Si O Si O Si O O Si O O Si Si O Si O O O Si O Si O O O O O O O O Si O O O Si O O O O O O Si O O O Si O O O O Hf Hf Hf O O Hf O Hf O Hf O O Hf O O Hf Hf O O Hf Hf O O Hf Hf O O O O Hf O O Hf O Hf O O Hf O O O O O O O Hf O O O O Hf Hf O O O O O Hf Hf O O O O O O O O Hf Hf O O O Ga Ga Ge O O Ge O Ga O O Ga O Ga O Ga O O O", "tags": "101101010100101010011001100100000010100100011100110111110010110101011110122222222111122111122121111111221112212121212212111211212211122212122222111111111111111111111", "positions_angstrom": [[5.477, 1.122, 10.616], [0.029, 0.477, 6.032], [2.766, 1.01, 12.236], [1.896, 0.369, 9.614], [0.359, 4.674, 5.393], [8.762, 3.236, 11.378], [9.82, 3.483, 7.415], [7.454, 4.139, 11.879], [0.684, 6.24, 7.603], [6.764, 0.606, 11.441], [0.181, 1.954, 5.381], [3.672, 9.9, 7.684], [9.944, 7.588, 9.844], [10.15, 7.222, 5.404], [4.618, 3.81, 9.329], [7.643, 7.976, 5.482], [10.315, 6.226, 8.986], [6.54, 6.491, 7.28], [8.519, 3.264, 5.112], [3.037, 9.718, 9.997], [0.504, 7.973, 12.186], [5.299, 6.483, 8.292], [2.772, 0.63, 7.083], [2.544, 2.227, 13.197], [8.301, 0.232, 11.092], [7.267, 3.893, 7.334], [9.726, 9.904, 8.553], [2.229, 5.039, 10.755], [4.418, 3.445, 7.783], [9.18, 8.419, 5.908], [9.658, 9.838, 5.233], [4.358, 3.107, 6.213], [4.987, 6.878, 5.201], [2.139, 1.494, 8.311], [0.569, 4.48, 13.278], [1.559, 10.446, 6.241], [5.047, 7.956, 8.999], [0.732, 6.16, 5.973], [6.57, 6.749, 5.692], [5.422, 0.054, 9.405], [3.713, 6.039, 5.864], [9.44, 8.628, 7.528], [3.912, 6.239, 7.468], [5.512, 2.644, 10.037], [4.339, 9.414, 9.057], [3.288, 6.867, 13.409], [8.556, 4.02, 8.289], [9.779, 0.637, 7.477], [4.243, 1.015, 11.614], [10.49, 5.881, 13.857], [2.232, 6.563, 5.471], [8.989, 1.627, 11.559], [5.442, 5.243, 9.352], [8.86, 9.362, 11.775], [8.642, 3.324, 9.747], [9.597, 7.93, 11.417], [7.074, 5.351, 5.041], [8.817, 5.601, 8.612], [9.94, 3.781, 12.345], [9.993, 3.36, 5.804], [0.851, 5.398, 9.965], [1.686, 1.13, 11.016], [3.708, 4.437, 5.516], [0.63, 9.923, 9.311], [3.584, 1.677, 6.124], [1.81, 4.653, 12.268], [7.146, 3.866, 5.71], [3.134, 3.897, 10.008], [3.36, 6.195, 10.977], [8.511, 10.34, 9.523], [4.263, 6.173, 12.341], [5.812, 2.971, 5.479], [0.807, 0.771, 18.57], [0.878, 6.729, 22.431], [7.881, 6.728, 22.424], [4.381, 0.11, 20.953], [6.13, 2.774, 22.054], [7.88, 0.111, 20.955], [6.13, 4.245, 20.661], [9.633, 6.773, 20.468], [9.63, 2.774, 22.06], [9.727, 3.135, 16.951], [0.993, 9.692, 16.667], [7.689, 8.111, 18.568], [6.335, 7.699, 15.462], [6.132, 6.772, 20.468], [9.631, 4.245, 20.67], [6.518, 1.404, 15.057], [9.502, 5.721, 16.409], [4.353, 5.69, 18.826], [6.402, 9.725, 17.985], [7.881, 5.359, 20.951], [7.876, 3.922, 22.481], [2.079, 3.172, 17.252], [0.881, 5.361, 20.956], [6.162, 6.48, 18.366], [6.228, 1.247, 16.996], [0.462, 5.456, 18.63], [7.932, 4.275, 16.971], [2.792, 1.216, 18.15], [4.877, 5.994, 15.677], [5.952, 4.216, 17.571], [2.627, 1.525, 20.471], [2.629, 9.498, 20.67], [9.441, 6.942, 18.389], [8.589, 6.73, 11.856], [10.549, 9.772, 14.661], [0.878, 0.112, 20.957], [6.132, 1.522, 20.471], [3.836, 4.468, 17.28], [2.627, 6.776, 20.473], [4.126, 3.418, 15.489], [4.38, 5.36, 20.952], [0.081, 8.224, 17.508], [4.382, 6.726, 22.426], [4.892, 0.793, 14.35], [9.63, 9.496, 20.665], [4.381, 3.919, 22.479], [4.735, 0.345, 18.815], [6.131, 9.494, 20.664], [5.97, 2.332, 18.624], [7.026, 9.631, 16.036], [7.971, 5.462, 18.825], [0.88, 1.479, 22.431], [2.682, 9.795, 17.648], [9.42, 1.526, 18.236], [2.63, 2.773, 22.057], [8.404, 8.147, 14.79], [7.879, 9.17, 22.481], [0.877, 9.171, 22.482], [5.747, 6.854, 11.934], [4.605, 8.562, 14.951], [0.746, 4.614, 16.813], [2.629, 8.024, 22.058], [4.381, 9.168, 22.48], [0.881, 3.922, 22.484], [7.243, 5.981, 14.074], [7.881, 1.479, 22.43], [2.396, 5.761, 16.388], [4.38, 1.477, 22.426], [2.63, 4.246, 20.668], [9.63, 1.525, 20.474], [6.131, 8.022, 22.054], [9.629, 8.023, 22.054], [4.876, 4.753, 12.923], [6.934, 3.448, 15.196], [8.098, 0.62, 14.187], [9.021, 6.417, 14.696], [1.224, 8.845, 13.539], [8.831, 9.886, 15.162], [2.569, 10.105, 13.129], [1.035, 3.762, 14.708], [7.147, 5.832, 12.28], [4.072, 2.857, 18.56], [2.533, 2.586, 14.939], [2.507, 0.937, 15.862], [7.903, 2.911, 18.53], [5.427, 4.499, 14.638], [2.065, 8.509, 15.223], [3.292, 7.035, 15.227], [7.86, 0.331, 18.884], [3.581, 10.105, 14.802], [5.411, 8.063, 17.396], [7.204, 6.283, 16.6], [9.502, 0.191, 16.678]]}, "run_times": ["melt and quench of 2 cells with the learned potential PET-MAD, 64 runs (165 atoms): 2,608 to 5,691 s each on 4 vCPUs (AMD EPYC, Intel Xeon).", "r²SCAN relaxation, 128 runs (165 atoms): 103 to 816 s each on 16 vCPUs (AMD EPYC, Intel Xeon).", "HSE06 single point, 4 runs (165 atoms): 396 to 759 s each on 16 vCPUs (AMD EPYC)."]}